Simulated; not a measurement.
{"film": "amorphous In–Ga–Zn oxide (In:Ga:Zn = 2:1:3)", "defect": "an oxygen vacancy", "method": "Plane-wave PAW DFT in VASP 6.6.1, with the potentials In_d, Ga_d_GW, Zn, O and H, at 450 eV, in a periodic amorphous cell of about 72 metal atoms, made self-consistent at the one k-point (¼, ¼, ¼). Each run begins with a rough one in PBEsol, which in a charged cell gives a BRMIX warning, as it starts from neutral atoms. Every run is a single point at a structure that r²SCAN relaxed in our DFT code, in a cell that a learned potential had quenched. A defect's structure is a minimum from a search about one site. It needn't be the lowest there, nor its charge the stable one. The cell has one defect for about 100 O, and a uniform background cancels any charge. Its O are matched to the perfect film's by the least movement, which also names any vacant site, and a distance from the defect is from the nearest of that site and its H. The O K edge is the absorption of X-rays by one O's 1s electron, in the dipole approximation, as the mean of three polarisations. The cell is made self-consistent, without spin, with a whole 1s electron or half of one taken from that O and from the cell, in the meta-GGA r²SCAN or LAK. With that density held, the empty levels are found at four special k-points. A line's energy is its level, plus the cost in total energy of the whole hole in the same functional, plus one constant for each method, which puts crystalline ZnO's highest peak at 537.6 eV, the median of seven published spectra, which span 1.1 eV. Lines are Gaussians, 1 eV wide at half height, and there are no vibrations or excitations of a second electron. Everything is for 528 to 548 eV. The edge is where the cross-section first reaches 0.25 Mb, the mean energy is weighted by it, and a peak is a maximum that stands out by 3% of the highest. An initial-state shift is the depth of r²SCAN's 1s level with no hole, less the mean in the perfect cell. For that, the levels of the half of the atoms that lie furthest from the defect are aligned with the perfect cell's. The O is the hydroxyl's, or at a vacancy the one within 4 Å whose level the vacancy changes most, up or down. It's compared with the O at the same site of the perfect film. A film's spectrum would be the mean over all its O. In, Ga and Zn count as bonded to O within 2.65, 2.35 and 2.5 Å, and to H within 2.45, 2.2 and 2.25, and H to O within 1.3.", "film's_making": "The film is modelled by 7 cubic, periodic and stoichiometric cells of 162 atoms, with no surface and no hydrogen of their own. A learned potential cooled each from a melt, at 10 K/ps from 1,900 to 700 K, at no pressure. 3 more of this film's cells were dropped for beginning to crystallise. r²SCAN relaxed the cells to zero pressure, though a cube keeps a shear stress of about 1 GPa, and aged them: it put a vacancy (neutral, and +2) or a proton at each O, or a hydride beside each metal atom, relaxed, undid that and relaxed again, and kept any form that was over 0.04 eV lower with no O–O or metal–metal bond. A wider search can still find lower ones. A sputtered or ALD film isn't made so, and its structure may differ.", "known_errors": "At three sites in r²SCAN with a whole hole, a 3×3×3 mesh in place of the four k-points changed the cross-section by 1% on average, and moved the edge and peaks by at most 0.1 eV, though a faint peak can come or go. No larger cell was tried, and no second code has repeated a spectrum.", "lab_check": "Six measured peaks of crystalline β-Ga₂O₃, In₂O₃ and Mg(OH)₂ were compared with our nearest ones. On the scale that we had fixed beforehand, from the highest peaks of ZnO and MgO, r²SCAN's with a whole hole were 1.0 eV off on average, or 30% of the peaks' spacing, which misses our bar of 15%. That matched different peaks of MgO, so after seeing the spectra we set the scale here on ZnO alone. On it the miss is 0.5 eV (15%) with a whole hole in either functional, which is no fresh test. Half a hole does as well on the oxides, but gives no separate first peak in the hydroxide. The heights weren't checked, and we found no measured spectrum of a film like these or of a defect.", "series": "O K edges: oxygen vacancies in amorphous In–Ga–Zn oxide (In:Ga:Zn = 2:1:3)", "cell": {"name": "cell 5, site 88", "atoms_with_no_defect": "In24 Ga12 Zn36 O90", "side_Å": 12.71, "film's_density_g/cm³": 6.06}, "charge": "0", "metals_about_the_vacant_site_in_the_perfect_film": "InZn2", "atoms_within_4_Å_of_the_defect_or_described_below,_by_their_numbers_in_this_cell,_xyz_in_Å": "the vacant site: 0.00 0.00 0.00; Zn 62: 0.72 0.19 -0.91; In 19: 0.63 0.12 1.64; Zn 63: -2.47 0.02 -0.32; O 77: 2.05 -1.19 -1.49; O 150: 0.50 1.18 -2.52; O 117: -2.44 -1.73 0.54; O 139: -0.68 -0.87 2.89; O 138: -2.34 1.96 -0.66; O 126: 2.61 1.20 1.33; Zn 59: 0.77 -2.64 -1.81; Zn 46: 2.79 -1.81 0.12; O 89: 0.52 -3.30 0.08; O 98: -2.46 -0.15 -2.27; Zn 37: -1.43 1.79 -2.52; O 114: 2.57 -1.35 2.06; Ga 30: -1.34 -3.33 0.49; O 159: 0.40 1.57 3.29; Zn 64: -1.91 -1.96 -2.53; Ga 25: -1.66 3.44 0.24; Zn 68: -2.51 -1.35 2.56; O 160: -0.13 -1.89 -3.37; O 91: 0.12 3.93 0.23; Zn 36: 0.65 -0.17 -3.94", "O": "atom 150", "is": "the most changed O within 4 Å", "neighbours_(and_how_many_O_each_metal_has)": "Zn at 1.90 Å (2 O), Zn at 1.96 Å (4 O), Zn at 2.03 Å (5 O), Zn at 2.08 Å (4 O)", "from_the_defect_Å": 2.83, "in_the_perfect_film": "Zn at 1.93 Å (4 O), Zn at 1.96 Å (5 O), Zn at 1.99 Å (4 O), Zn at 2.06 Å (4 O)", "moved_from_there_Å": 0.29, "initial-state_shift_in_r²SCAN_eV": 0.38, "of_which_the_change_from_the_perfect_film_eV": 0.51, "absorption_in_the_perfect_film": {"cross-section_in_Mb_at_every_0.5_eV_from_528_eV": {"r²SCAN, whole hole": "0.00 0.00 0.00 0.00 0.00 0.01 0.03 0.07 0.14 0.28 0.49 0.70 0.91 1.10 1.15 1.07 1.08 1.17 1.15 0.96 0.73 0.58 0.54 0.50 0.44 0.41 0.38 0.34 0.31 0.29 0.31 0.36 0.38 0.36 0.32 0.28 0.28 0.31 0.35 0.38 0.40", "r²SCAN, half a hole": "0.00 0.00 0.00 0.00 0.01 0.03 0.06 0.10 0.18 0.29 0.42 0.57 0.75 0.94 1.05 1.13 1.26 1.36 1.38 1.23 1.02 0.91 0.85 0.71 0.61 0.54 0.49 0.45 0.39 0.37 0.41 0.45 0.46 0.42 0.36 0.32 0.33 0.36 0.39 0.42 0.43", "LAK, whole hole": "0.00 0.00 0.00 0.00 0.00 0.01 0.03 0.08 0.16 0.31 0.52 0.74 0.94 1.11 1.12 1.01 1.03 1.15 1.11 0.89 0.68 0.55 0.51 0.47 0.42 0.39 0.36 0.32 0.30 0.28 0.30 0.35 0.37 0.35 0.31 0.28 0.28 0.30 0.35 0.37 0.39"}, "peaks_in_eV_(and_Mb)": {"r²SCAN, whole hole": "534.8 (1.16), 536.7 (1.18), 543.9 (0.38)", "r²SCAN, half a hole": "536.8 (1.39), 543.9 (0.46)", "LAK, whole hole": "534.7 (1.14), 536.6 (1.16), 543.9 (0.37)"}, "edge_eV": {"r²SCAN, whole hole": 532.41, "r²SCAN, half a hole": 532.33, "LAK, whole hole": 532.33}, "mean_energy_eV": {"r²SCAN, whole hole": 538.37, "r²SCAN, half a hole": 538.66, "LAK, whole hole": 538.31}}, "absorption_with_the_defect": {"cross-section_in_Mb_at_every_0.5_eV_from_528_eV": {"r²SCAN, whole hole": "0.00 0.00 0.00 0.00 0.00 0.01 0.03 0.09 0.24 0.40 0.52 0.69 0.89 1.02 1.03 0.98 1.00 1.11 1.07 0.94 0.79 0.65 0.56 0.50 0.45 0.43 0.40 0.36 0.33 0.32 0.31 0.31 0.31 0.30 0.34 0.36 0.34 0.33 0.35 0.36 0.35", "r²SCAN, half a hole": "0.00 0.00 0.00 0.00 0.01 0.03 0.07 0.17 0.31 0.43 0.52 0.63 0.77 0.90 0.92 0.96 1.16 1.37 1.39 1.21 1.00 0.87 0.79 0.71 0.64 0.58 0.50 0.46 0.44 0.40 0.38 0.37 0.36 0.40 0.41 0.39 0.38 0.39 0.39 0.37 0.37", "LAK, whole hole": "0.00 0.00 0.00 0.00 0.00 0.01 0.04 0.11 0.27 0.41 0.53 0.72 0.92 1.01 1.00 0.95 0.98 1.08 1.04 0.90 0.74 0.60 0.52 0.47 0.43 0.41 0.39 0.34 0.32 0.31 0.30 0.31 0.30 0.29 0.33 0.35 0.33 0.33 0.34 0.35 0.34"}, "peaks_in_eV_(and_Mb)": {"r²SCAN, whole hole": "534.8 (1.04), 536.6 (1.12)", "r²SCAN, half a hole": "536.8 (1.41), 544.8 (0.42)", "LAK, whole hole": "534.6 (1.02), 536.6 (1.09)"}, "edge_eV": {"r²SCAN, whole hole": 532.03, "r²SCAN, half a hole": 531.78, "LAK, whole hole": 531.94}, "mean_energy_eV": {"r²SCAN, whole hole": 538.38, "r²SCAN, half a hole": 538.57, "LAK, whole hole": 538.3}}, "change_from_the_perfect_film_eV": {"edge": {"r²SCAN, whole hole": -0.38, "r²SCAN, half a hole": -0.55, "LAK, whole hole": -0.4}, "mean energy": {"r²SCAN, whole hole": 0.01, "r²SCAN, half a hole": -0.09, "LAK, whole hole": 0.0}}, "run_times": ["r²SCAN ground state, with core levels and field gradients, in VASP, 2 runs (161 to 162 atoms): 575 to 600 s each on 16 vCPUs (AMD EPYC).", "r²SCAN single point with a core hole, and its absorption at that density, in VASP, 2 runs (161 to 162 atoms): 1,473 to 2,179 s each on 16 vCPUs (AMD EPYC).", "r²SCAN single point with half a core hole, and its absorption at that density, in VASP, 2 runs (161 to 162 atoms): 1,927 to 2,007 s each on 16 vCPUs (AMD EPYC, Intel Xeon).", "LAK single point with a core hole, and its absorption at that density, in VASP, 2 runs (161 to 162 atoms): 1,906 to 2,776 s each on 16 vCPUs (Intel Xeon).", "LAK ground state, with core levels and field gradients, in VASP, 2 runs (161 to 162 atoms): 787 to 900 s each on 16 vCPUs (AMD EPYC)."]}